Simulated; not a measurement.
{"formula": "CaRhSn3", "space_group": "I4mm", "property": "orbital make-up of the electronic states", "method": {"name": "r²SCAN, with Löwdin's projections of the states", "program": "our DFT code", "known_error": "In our tests on 61 crystals, our DFT code and VASP agreed within 0.05 eV on a centre and 1 point on a share nine times in ten, but another choice of orbitals often changes a share by 10 to 60% of itself, and typically moves a centre by 0.1 eV, or by 0.3 for an early metal's d and 0.7 for a metal's p."}, "notes": ["Our DFT code projects the states on free atoms' orbitals, made orthogonal by Löwdin's method, and our own script averages over energy, so counts and shares are approximate.", "A shell's centre is the mean energy of the middle 80% of its filled states, over all its element's atoms, and its marks are the means around their 10% and 90% points. Its count includes its share of the bonds, so a formally empty shell has one too.", "Energies are from the Fermi level, and states are counted down to −12 eV, or −17 for Sn 5s and Sn 5p. A shell may have gaps between its marks, so its centre is a mean and needn't be a level. Weight in a distant band can pull a mark far out, and the centre too.", "Densities of states are of both spins, and are converged to about 5%, except beside narrow peaks and in dips. Those at the Fermi level are averaged over about 0.1 eV, so beside a steep edge they take in its tail.", "The rest of the states lies in shells that aren't named, such as most elements' outer s, or in no orbital, as between the atoms. Most metals' empty p shells aren't projected on, so their neighbours' counts and shares take in part of that weight.", "The empty d shell of Ca is projected on for the shares, and not for the counts.", "The d shell of Ca is wide enough to take in part of the neighbours' states, so its weight at the Fermi level can be too high.", "These states are calculated without spin–orbit coupling, which would split Sn 5p."], "values": {"filled_shells": {"Rh 4d": {"electrons_per_atom": 8.6, "centre_eV": -2.57, "lower_mark_eV": -4.2, "upper_mark_eV": -1.1}, "Sn 5s": {"electrons_per_atom": 1.5, "centre_eV": -7.26, "lower_mark_eV": -9.9, "upper_mark_eV": -2.4}, "Sn 5p": {"electrons_per_atom": 2.8, "centre_eV": -2.96, "lower_mark_eV": -7.2, "upper_mark_eV": -0.6}}, "states_at_the_fermi_level_per_eV_per_atom": 0.36, "mean_states_per_eV_per_atom_in_ranges_from_the_fermi_level": {"−1.5 to 0 eV": 0.56, "−0.3 to 0 eV": 0.49, "0 to 0.3 eV": 0.33, "0 to 1.5 eV": 0.31}, "shares_at_the_fermi_level_percent": {"Sn 5p": 50, "Rh 4d": 21, "Ca 3d": 12, "Sn 5s": 11, "the rest": 7}, "states_at_the_fermi_level_per_eV_per_atom_of_its_element": {"Ca 3d": 0.22, "Rh 4d": 0.37, "Sn 5s": 0.066, "Sn 5p": 0.3}}, "structure": {"cell": {"a": 4.746, "c": 11.071}, "sites": [["Ca", "2a", 0, 0, 0], ["Rh", "2a", 0, 0, 0.3467], ["Sn", "2a", 0, 0, 0.574], ["Sn", "4b", 0, 0.5, 0.2495]], "relaxed_in": "r²SCAN", "starting_structure": "a calculated one from the Alexandria database"}, "ground_state": {"method": "r²SCAN", "program": "our DFT code", "energy_above_hull_meV_per_atom": 76, "magnetic_order": "none"}, "notes_on_the_results": {"notes": ["Within 1.5 eV of the Fermi level the density of states, per eV and atom and averaged over about 0.1 eV, is highest (0.64) at −0.85 eV. Within 1.5 eV of the Fermi level it is lowest (0.24) at +1.30 eV."]}, "run_times": {"this_property": ["Our DFT code, r²SCAN single point with density of states, 2 runs (5 atoms, 8×8×8 k-mesh, 15×15×15 k-mesh for the density of states): 50 to 59 s each on 4 vCPUs (AMD EPYC).", "Of these, the runs added for the analysis of the shells (methods run: r²SCAN) used 3.3 vCPU-minutes.", "Of these, the runs added for the analysis of the Fermi level (methods run: r²SCAN) used 3.9 vCPU-minutes.", "A calculation may also rest on runs that weren't added for it."]}}